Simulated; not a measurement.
{"material": "amorphous Sb₁₇Ge₁₅Te₄₇S₂₁", "nominal_atomic_percent": {"Ge": 15.0, "S": 21.0, "Sb": 17.0, "Te": 47.0}, "how_its_cells_were_made": "A learned potential (a NEP) cooled 6 melts of about 100 atoms (starting temperature 1200 K) at 0.7 K/ps, under 0.3 GPa, and another, PET-MAD, annealed them. VASP, in r²SCAN+rVV10 without spin, then relaxed each glass's atoms and volume at 0 K. The melts were cooled under a load, which was chosen to bring six trial glasses near their measured densities. So fast a quench leaves more disorder than a real glass has, and the composition may really crystallise or unmix.", "cell": "Number 2 of 6. One cell's values scatter about the glass's.", "atoms_in_the_cell": {"Ge": 15, "S": 21, "Sb": 18, "Te": 48}, "structure": {"method": "A learned potential's quench, last relaxed in r²SCAN+rVV10 by our DFT code.", "cubic_cell_side_angstrom": 14.912, "positions_angstrom": {"Ge": [[13.42, 11.33, 13.83], [12.23, 6.95, 12.79], [2.45, 9.97, 4.93], [7.44, 7.89, 6.07], [3.29, 14.69, 0.34], [1.93, 12.99, 12.27], [9.84, 0.95, 1.64], [11.97, 11.0, 1.03], [2.49, 13.84, 3.77], [8.78, 8.65, 9.59], [5.35, 10.6, 5.17], [5.58, 13.67, 10.66], [13.55, 2.84, 9.84], [6.21, 5.86, 4.27], [0.01, 8.62, 8.01]], "S": [[4.45, 5.66, 2.91], [4.27, 9.33, 13.54], [2.32, 8.09, 1.27], [4.41, 12.82, 0.76], [0.58, 14.1, 5.11], [8.68, 13.18, 6.25], [1.48, 14.61, 1.63], [13.89, 2.36, 4.6], [12.74, 2.26, 11.82], [6.47, 13.15, 8.65], [5.97, 12.11, 3.76], [2.76, 0.01, 13.07], [7.53, 7.65, 3.84], [8.97, 3.14, 9.96], [7.03, 10.03, 6.55], [5.83, 6.37, 6.44], [7.48, 4.05, 4.0], [0.65, 10.58, 8.77], [12.69, 8.83, 8.13], [4.3, 8.84, 4.25], [3.57, 11.21, 6.45]], "Sb": [[9.97, 4.03, 7.86], [5.19, 14.33, 6.83], [1.97, 8.52, 13.78], [9.98, 11.14, 6.83], [0.77, 2.55, 2.3], [4.53, 9.13, 1.12], [12.63, 4.45, 0.81], [8.69, 14.84, 12.61], [14.06, 4.73, 5.24], [8.72, 12.73, 3.82], [13.1, 10.97, 9.37], [0.04, 2.45, 13.03], [0.91, 1.39, 6.09], [4.11, 2.96, 8.42], [13.18, 10.68, 4.53], [6.73, 13.56, 0.33], [8.79, 4.93, 2.11], [8.3, 0.95, 9.01]], "Te": [[9.48, 7.03, 11.59], [5.99, 1.3, 10.94], [5.72, 6.45, 0.99], [0.15, 5.37, 2.67], [14.68, 5.24, 13.66], [7.12, 12.4, 12.35], [2.78, 7.83, 10.52], [0.7, 6.43, 9.28], [4.69, 1.89, 0.86], [10.91, 3.22, 3.07], [6.23, 2.09, 6.72], [5.82, 5.38, 12.46], [13.34, 12.86, 2.58], [7.49, 0.32, 2.89], [13.64, 8.89, 1.55], [1.65, 11.36, 2.94], [11.28, 14.41, 3.64], [3.17, 2.26, 4.45], [12.36, 5.03, 9.01], [3.55, 12.07, 10.47], [7.61, 10.92, 1.17], [10.43, 4.03, 13.67], [11.37, 5.5, 4.8], [10.39, 14.47, 10.49], [11.53, 7.39, 0.49], [0.76, 8.09, 5.56], [3.03, 5.78, 12.44], [2.82, 4.35, 6.22], [8.14, 3.12, 0.02], [9.72, 11.09, 9.85], [10.54, 9.99, 3.97], [14.84, 13.61, 10.72], [6.25, 5.65, 9.77], [10.21, 13.81, 14.79], [7.69, 8.32, 13.23], [2.54, 3.55, 0.12], [13.44, 1.66, 0.56], [9.66, 7.54, 7.34], [12.51, 12.51, 6.75], [13.01, 13.69, 12.78], [13.14, 0.81, 8.21], [6.13, 8.37, 9.56], [13.44, 9.32, 12.07], [2.97, 0.36, 8.32], [10.81, 1.48, 6.88], [1.13, 11.5, 14.28], [9.44, 10.39, 14.07], [1.17, 3.11, 10.18]]}}, "density": {"method": "The volume that VASP's r²SCAN+rVV10 gave after the learned potential's quench.", "known_error": "It was about 4% under the measured density in 32 chalcogenide glasses and films.", "g_per_cm3": 5.05}, "thermal_conductivity": {"method": "Calculated by the harmonic theory of Allen and Feldman, in r²SCAN+rVV10 without spin, by our plane-wave PAW DFT code. That relaxed the cell's atoms again at its volume, to 0.003 eV/Å, and found its force constants by perturbation theory, at 300 eV and Γ. They were interpolated to 4×4×4 wavevectors, with the long-ranged forces of the Born charges. A mode's diffusivity sums its couplings to the others by the heat flux, and we gave that sum's delta function a Gaussian's standard deviation of 0.33 meV, which is four spacings of the lower half of the modes. The modes have Bose–Einstein statistics, and the structure is frozen at every temperature. Anharmonicity, the long free paths of sound waves, any electrons' heat and a film's interfaces are left out.", "known_error": "It usually reads low, and it failed its check on changes. For about 35 chalcogenide glasses and films at room temperature, it gave a median of about 0.75 of the measured value, and 0.6 to 1.15 for eight in ten. Most bulk selenides read about 0.7, as did Ge₂Sb₂Te₅, the best-measured film, while one laboratory's films and two Te-rich glasses mostly read high. It followed the changes among bulk Ge–Ga–Se glasses, but among like tellurides it did worse than assuming none. Other temperatures are unchecked, and many such glasses soften or crystallise below 600 K.", "at_300_k_w_per_m_k": 0.135, "along_x_y_and_z_at_300_k_w_per_m_k": [0.148, 0.114, 0.144], "by_temperature_w_per_m_k": {"100 K": 0.126, "150 K": 0.131, "200 K": 0.133, "250 K": 0.134, "300 K": 0.135, "400 K": 0.136, "500 K": 0.136, "600 K": 0.136}}, "dielectric_response": {"method": "Perturbation theory in r²SCAN+rVV10 by our DFT code, on one shifted k-point, with the ions' part from the harmonic modes at Γ. One soft mode can dominate that part in a cell.", "known_error": "These weren't checked against measurements, and defect levels in a quenched cell's gap can inflate them. In 99 chalcogenide cells the electronic constant was a median 6% above that of a method in VASP, and the static one 9%. In this cell, the program warned that the k-points may be too few for this response.", "electronic_dielectric_constant": 13.2, "static_dielectric_constant": 32.5, "mean_born_charges_e": {"Ge": 2.5, "S": -2.11, "Sb": 3.58, "Te": -1.2}}, "run_times": ["r²SCAN+rVV10 relaxation, perturbation theory with a field and Allen–Feldman sums in our DFT code (102 atoms): 2,522 s on 16 vCPUs (AMD EPYC)."]}